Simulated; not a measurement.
{"material": "amorphous SiO₂/largely crystalline HfO₂ with an oxide layer of 75% Ti and 25% Bi", "family": "dipole layers between amorphous silica and largely crystalline hafnia", "design": {"dopant": "Ti", "codopant": "Bi", "share": 25}, "added_cations_1e14_per_cm2": {"Bi": 1.81, "Ti": 5.44}, "method": "Learned potentials made this structure. NEP89 quenched the two films, and PET-MAD relaxed them, and then, with every mass set to 25 u, melted the middle of the stack at 5000 K, held it at 3200 K for 4.5 ps, cooled it to 1400 K in 9 ps and then to 100 K, and relaxed it. r²SCAN at 500 eV (PAW, Γ point, dipole correction) then relaxed it for up to 12 steps, towards 0.12 eV/Å. Atoms tagged 0 stayed where the potentials put them, and those tagged 2 moved as one body. The undoped stacks' and crystalline oxides' values were calculated beforehand in the DFT code, with the same PAW files. A threshold shift is the vacuum step of a blank, which is the same stack with a layer of HfO₂, less this stack's.", "check_against_measurements": "This method missed its check: for six elements, differences between mean shifts were 0.32 V off, where 0.25 was allowed and predicting no change gives 0.44. That supports a large change's direction, and not its size. The other quantities are unchecked. No measured shift was compared for Bi. Measured with Ti alone, in other stacks: about +0.25 V for 1 nm of its oxide (Maeng et al., Applied Physics Letters 96, 082905, 2010).", "limits": "There is no silicon channel, gate metal or fixed charge, and the layer was put at the interface by hand. The potentials have no explicit long-range electrostatics. PET-MAD's energies favour large dipoles more than r²SCAN's do, so it probably exaggerates differences between layers. The slab's free faces can set its gap. The melt's height is fixed by an assumed volume for each oxide, which the added thickness mostly repeats.", "note": "This is one small glass. Its step scatters from glass to glass by 0.6 to 1.2 V, depending on the layer, so only the mean of many is a prediction. A state's shares are as the DFT code divides it among the atoms, and another division would give other shares.", "zero_of_the_shifts": "The blank only adds HfO₂ to HfO₂, which should shift nothing, yet its vacuum step lies 0.26 ± 0.05 V from that of the stack with no layer, for an unknown cause. So the zero of these shifts is unsure by about that much, and those from the blank were mostly more negative than the measured ones.", "threshold_shift_of_all_cells_V": {"mean": -0.28, "standard_error": 0.057, "cells": 126, "mean_from_the_stack_with_no_layer": -0.018}, "r2SCAN": {"vacuum_step_hafnia_less_silica_eV": -0.851, "slab_gap_eV": 3.207, "highest_filled_state_shares": {"Si": 0.0, "O": 0.95, "Hf": 0.04, "Ti": 0.01, "Bi": 0.0}, "lowest_empty_state_shares": {"Si": 0.01, "O": 0.19, "Hf": 0.01, "Ti": 0.79, "Bi": 0.01}, "threshold_shift_V": -0.932, "largest_force_left_eV_per_angstrom": 0.067, "dopants": {"Bi": {"effective_coordination_number": 3.53, "oxygen_bond_angstrom": 2.221, "share_of_its_oxygens_on_Si": 0.29, "share_of_its_oxygens_on_Hf": 0.86}, "Ti": {"effective_coordination_number": 4.43, "oxygen_bond_angstrom": 1.878, "share_of_its_oxygens_on_Si": 0.26, "share_of_its_oxygens_on_Hf": 0.61}}, "Si_O_Si_bridges": 43, "oxygens_on_one_Si": 10, "O_O_bonds": 0}, "structure_from_the_learned_potentials": {"cell_angstrom": [10.5, 10.5, 29.0], "elements": "Si Si Si O O Si O Si O O O O O Si O Si O Si O O O Si O O Si O O O O O Si Si Si O Si Si O Si O O O O Si O Si O O O O O Si Si O O O Si Si O O O Si O O Si O O O O O O O O O O Hf O Hf Hf Hf O O Hf O O O O O O Hf Hf O Hf Hf O O Hf Hf O O Hf Hf Hf O O O Hf O Hf O Hf Hf O O O O O Hf O O Hf O O O O O O O O O O Hf O O O O O Hf O O Hf O O O Hf O O O Ti O O O O Ti Ti Ti O O O Bi O Bi O Ti O O O Ti", "tags": "01111111100001010101110111110010001100111110011111000000000100001001011121112222112112211221212212122121211122121112112211112121121122212122222111111111111111111111111", "positions_angstrom": [[6.223, 4.49, 6.467], [5.004, 4.345, 8.831], [8.21, 3.018, 10.434], [3.738, 2.838, 12.223], [7.779, 6.05, 12.842], [2.517, 5.322, 9.306], [1.008, 4.853, 9.282], [9.046, 6.757, 13.545], [3.055, 5.07, 10.842], [4.187, 0.811, 5.816], [7.568, 8.087, 5.918], [6.368, 3.982, 7.995], [7.666, 4.291, 5.719], [5.961, 5.57, 16.495], [9.73, 7.758, 7.399], [4.29, 1.306, 11.957], [4.166, 2.169, 8.011], [6.76, 5.673, 11.648], [9.373, 4.705, 7.653], [8.34, 2.135, 11.836], [5.042, 4.31, 17.0], [1.156, 7.75, 12.634], [4.89, 8.663, 6.272], [2.337, 6.85, 8.822], [7.358, 0.787, 12.207], [3.452, 4.475, 8.272], [4.978, 6.323, 15.426], [7.295, 10.355, 10.861], [3.679, 10.112, 8.11], [10.27, 10.38, 7.127], [7.494, 0.228, 9.27], [9.988, 9.17, 8.141], [6.169, 7.696, 6.727], [6.127, 0.39, 8.292], [5.44, 7.417, 9.61], [4.258, 4.149, 11.447], [9.416, 6.224, 5.37], [9.2, 7.764, 5.864], [9.691, 3.392, 9.993], [0.131, 3.158, 15.122], [6.259, 6.656, 17.692], [8.042, 0.235, 13.552], [2.28, 8.237, 9.628], [8.571, 9.499, 8.818], [10.389, 3.931, 8.666], [6.422, 7.111, 10.904], [7.819, 1.851, 9.352], [5.089, 5.901, 9.242], [4.045, 8.288, 9.87], [3.016, 1.759, 15.408], [9.216, 4.729, 6.023], [3.746, 9.859, 6.49], [6.428, 7.874, 8.351], [5.076, 3.48, 5.862], [2.205, 9.547, 5.949], [0.645, 10.102, 5.794], [0.906, 2.618, 6.124], [0.977, 9.071, 8.761], [0.717, 1.18, 5.322], [5.044, 3.477, 10.178], [3.995, 2.358, 6.39], [5.842, 6.102, 6.429], [2.51, 2.918, 5.998], [4.596, 0.791, 8.773], [4.294, 0.871, 10.358], [0.59, 2.769, 7.744], [10.373, 3.712, 5.447], [1.774, 8.143, 11.174], [10.183, 8.895, 5.098], [10.035, 4.34, 17.402], [5.853, 1.311, 12.433], [5.358, 5.056, 12.224], [9.693, 4.632, 22.079], [8.551, 10.445, 16.029], [9.932, 9.872, 14.609], [2.686, 0.834, 17.93], [0.944, 0.497, 22.372], [6.193, 8.405, 23.469], [2.689, 3.159, 23.472], [6.193, 9.879, 22.08], [5.828, 1.393, 18.379], [9.729, 1.529, 19.676], [6.192, 1.907, 21.887], [0.855, 6.099, 20.202], [6.176, 4.511, 19.205], [4.441, 1.862, 23.844], [0.942, 1.867, 23.845], [9.537, 6.864, 18.304], [9.926, 4.75, 19.348], [9.692, 3.161, 23.472], [2.694, 9.882, 22.086], [1.548, 2.545, 16.574], [6.189, 3.157, 23.471], [0.653, 3.188, 19.881], [0.942, 7.115, 23.845], [9.696, 8.41, 23.474], [5.882, 9.94, 19.449], [2.693, 1.909, 21.886], [3.223, 6.106, 18.067], [4.442, 0.495, 22.371], [4.44, 5.744, 22.365], [6.45, 2.614, 19.812], [6.196, 7.155, 21.882], [4.339, 5.765, 20.242], [7.938, 1.862, 23.843], [0.868, 10.009, 17.725], [5.429, 9.538, 17.581], [2.538, 2.0, 19.701], [7.943, 7.112, 23.838], [0.942, 5.748, 22.369], [6.235, 6.6, 19.677], [0.938, 4.309, 23.898], [8.186, 5.968, 20.278], [1.917, 8.615, 18.679], [7.427, 8.415, 19.637], [4.441, 4.303, 23.893], [4.518, 0.583, 16.818], [9.762, 9.697, 18.96], [9.698, 1.911, 21.888], [2.693, 8.408, 23.471], [2.631, 3.402, 18.091], [8.302, 2.851, 14.367], [10.081, 7.318, 12.406], [8.506, 3.205, 19.645], [7.941, 4.305, 23.894], [4.301, 3.053, 19.933], [9.695, 9.882, 22.085], [7.744, 0.738, 20.21], [0.141, 0.943, 13.409], [6.192, 4.629, 22.079], [2.883, 7.295, 19.719], [0.176, 1.536, 17.855], [4.444, 7.11, 23.838], [2.691, 7.159, 21.885], [9.703, 7.161, 21.886], [3.51, 9.706, 15.549], [7.941, 5.744, 22.367], [1.029, 0.642, 20.284], [2.689, 4.631, 22.083], [7.942, 0.494, 22.372], [4.444, 9.552, 23.896], [7.941, 9.554, 23.897], [0.945, 9.557, 23.902], [9.352, 7.918, 19.909], [9.814, 5.654, 14.506], [5.838, 1.209, 15.468], [2.125, 4.663, 15.529], [9.894, 2.523, 13.388], [3.365, 0.348, 12.84], [10.452, 8.712, 16.361], [7.455, 5.223, 15.942], [4.372, 0.455, 20.321], [4.216, 4.448, 18.646], [8.835, 3.944, 16.032], [2.504, 0.179, 14.5], [0.494, 3.797, 12.692], [8.013, 2.575, 16.798], [8.728, 8.054, 14.472], [8.43, 8.118, 16.805], [7.461, 4.442, 10.762], [3.01, 6.655, 15.992], [0.949, 0.371, 15.729], [0.968, 4.877, 14.09], [1.186, 9.002, 13.689], [1.802, 6.426, 13.372], [4.731, 8.199, 19.787], [7.568, 1.387, 15.411]]}, "structure_after_r2SCAN": {"cell_angstrom": [10.5, 10.5, 29.0], "elements": "Si Si Si O O Si O Si O O O O O Si O Si O Si O O O Si O O Si O O O O O Si Si Si O Si Si O Si O O O O Si O Si O O O O O Si Si O O O Si Si O O O Si O O Si O O O O O O O O O O Hf O Hf Hf Hf O O Hf O O O O O O Hf Hf O Hf Hf O O Hf Hf O O Hf Hf Hf O O O Hf O Hf O Hf Hf O O O O O Hf O O Hf O O O O O O O O O O Hf O O O O O Hf O O Hf O O O Hf O O O Ti O O O O Ti Ti Ti O O O Bi O Bi O Ti O O O Ti", "tags": "01111111100001010101110111110010001100111110011111000000000100001001011121112222112112211221212212122121211122121112112211112121121122212122222111111111111111111111111", "positions_angstrom": [[6.223, 4.49, 6.467], [4.987, 4.349, 8.81], [8.164, 3.04, 10.34], [3.64, 2.848, 12.173], [7.726, 5.975, 12.761], [2.506, 5.335, 9.256], [0.995, 4.878, 9.252], [8.959, 6.757, 13.421], [3.03, 5.09, 10.794], [4.187, 0.811, 5.816], [7.568, 8.087, 5.918], [6.368, 3.982, 7.995], [7.666, 4.291, 5.719], [5.729, 5.54, 16.276], [9.73, 7.758, 7.399], [4.194, 1.319, 11.916], [4.166, 2.169, 8.011], [6.704, 5.654, 11.573], [9.373, 4.705, 7.653], [8.216, 2.165, 11.745], [4.797, 4.286, 16.777], [1.049, 7.736, 12.537], [4.89, 8.663, 6.272], [2.341, 6.858, 8.745], [7.245, 0.827, 12.121], [3.445, 4.484, 8.227], [4.78, 6.295, 15.183], [7.222, 10.378, 10.799], [3.679, 10.112, 8.11], [10.27, 10.38, 7.127], [7.497, 0.236, 9.229], [9.988, 9.17, 8.141], [6.169, 7.696, 6.727], [6.127, 0.39, 8.292], [5.414, 7.419, 9.59], [4.203, 4.146, 11.41], [9.416, 6.224, 5.37], [9.2, 7.764, 5.864], [9.673, 3.399, 9.984], [-0.038, 3.163, 14.963], [5.996, 6.624, 17.478], [7.923, 0.237, 13.44], [2.272, 8.224, 9.59], [8.571, 9.499, 8.818], [10.389, 3.931, 8.666], [6.374, 7.119, 10.889], [7.852, 1.85, 9.258], [5.08, 5.903, 9.209], [4.021, 8.283, 9.84], [2.831, 1.73, 15.251], [9.216, 4.729, 6.023], [3.746, 9.859, 6.49], [6.428, 7.874, 8.351], [5.076, 3.48, 5.862], [2.205, 9.547, 5.949], [0.645, 10.102, 5.794], [0.906, 2.618, 6.124], [0.977, 9.071, 8.761], [0.717, 1.18, 5.322], [5.0, 3.472, 10.15], [3.995, 2.358, 6.39], [5.842, 6.102, 6.429], [2.51, 2.918, 5.998], [4.596, 0.791, 8.773], [4.245, 0.874, 10.331], [0.59, 2.769, 7.744], [10.373, 3.712, 5.447], [1.745, 8.106, 11.118], [10.183, 8.895, 5.098], [9.821, 4.285, 17.217], [5.753, 1.344, 12.383], [5.321, 5.029, 12.176], [9.399, 4.55, 21.857], [8.386, 10.474, 15.897], [9.738, 9.882, 14.445], [2.425, 0.796, 17.729], [0.65, 0.416, 22.15], [5.899, 8.324, 23.247], [2.395, 3.077, 23.249], [5.899, 9.798, 21.857], [5.539, 1.377, 18.158], [9.44, 1.471, 19.464], [5.899, 1.825, 21.664], [0.541, 6.067, 19.979], [5.9, 4.46, 18.992], [4.147, 1.781, 23.622], [0.649, 1.786, 23.622], [9.245, 6.822, 18.057], [9.645, 4.67, 19.152], [9.399, 3.079, 23.249], [2.4, 9.8, 21.863], [1.313, 2.469, 16.412], [5.896, 3.076, 23.248], [0.364, 3.127, 19.695], [0.649, 7.034, 23.622], [9.402, 8.328, 23.251], [5.609, 9.862, 19.248], [2.399, 1.828, 21.664], [2.968, 6.061, 17.852], [4.149, 0.414, 22.148], [4.147, 5.662, 22.142], [6.157, 2.559, 19.612], [5.902, 7.074, 21.66], [4.056, 5.693, 20.025], [7.645, 1.781, 23.62], [0.62, 9.969, 17.555], [5.19, 9.499, 17.375], [2.279, 1.939, 19.508], [7.65, 7.031, 23.616], [0.648, 5.667, 22.146], [5.963, 6.536, 19.461], [0.645, 4.228, 23.675], [7.911, 5.903, 20.056], [1.667, 8.562, 18.478], [7.159, 8.345, 19.421], [4.148, 4.222, 23.67], [4.305, 0.577, 16.631], [9.48, 9.616, 18.744], [9.405, 1.83, 21.665], [2.4, 8.326, 23.249], [2.361, 3.353, 17.917], [8.149, 2.832, 14.228], [9.994, 7.276, 12.262], [8.22, 3.145, 19.425], [7.647, 4.223, 23.671], [4.034, 3.011, 19.739], [9.401, 9.8, 21.862], [7.443, 0.673, 19.983], [-0.005, 0.946, 13.236], [5.898, 4.548, 21.857], [2.608, 7.222, 19.503], [-0.093, 1.495, 17.664], [4.15, 7.029, 23.616], [2.398, 7.077, 21.662], [9.41, 7.08, 21.663], [3.289, 9.665, 15.386], [7.648, 5.662, 22.144], [0.75, 0.568, 20.051], [2.396, 4.55, 21.86], [7.649, 0.412, 22.149], [4.151, 9.471, 23.674], [7.648, 9.472, 23.674], [0.651, 9.476, 23.679], [9.095, 7.832, 19.694], [9.706, 5.678, 14.415], [5.644, 1.136, 15.273], [1.996, 4.656, 15.368], [9.773, 2.532, 13.246], [3.242, 0.336, 12.725], [10.227, 8.695, 16.184], [7.243, 5.203, 15.757], [4.092, 0.399, 20.09], [3.956, 4.4, 18.429], [8.62, 3.935, 15.85], [2.31, 0.155, 14.343], [0.387, 3.799, 12.559], [7.752, 2.595, 16.644], [8.569, 8.074, 14.274], [8.188, 8.122, 16.634], [7.404, 4.46, 10.635], [2.83, 6.683, 15.783], [0.751, 0.372, 15.564], [0.843, 4.868, 13.976], [1.01, 9.014, 13.549], [1.702, 6.441, 13.304], [4.457, 8.129, 19.572], [7.373, 1.383, 15.283]]}, "run_times": ["melt and quench of 2 cells with the learned potential PET-MAD, 64 runs (167 atoms): 2,158 to 6,281 s each on 4 vCPUs (AMD EPYC, Intel Xeon).", "r²SCAN relaxation, 128 runs (167 atoms): 103 to 1,185 s each on 16 vCPUs (AMD EPYC, Intel Xeon).", "HSE06 single point, 4 runs (167 atoms): 488 to 725 s each on 16 vCPUs (AMD EPYC, Intel Xeon)."]}